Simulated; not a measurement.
{"formula": "SiC", "space_group": "F-43m", "property": "point defect", "of": {"defect": "Er on C's site"}, "method": {"name": "DD-RSH-CAM supercell at one k-point, with the atoms relaxed from where r²SCAN left them after a search in PBEsol, and corrected for its size, with r²SCAN's changes of energy in a larger supercell of 144 atoms, with the 4f electrons of Er held in the core, as many as Er³⁺ has", "program": "VASP 6.6.1, with our DFT code for the band gap and the permittivities, and pydefect 0.10.1 for the correction", "known_error": "This sort of defect wasn't checked systematically, but donors' levels deeper than 0.1 eV were 0.4 eV from measured ones on average, and anion vacancies' 0.2 eV; any level at which the 4f shell of Er gains or loses an electron is missing, and so is any charge that needs one; those tests had no larger supercell and no relaxation in the hybrid. This method failed a later check on impurities of many sorts, though it would have passed without the cases in Ge. It missed 6 of 24 measured levels, and we allowed at most a fifth. With each missed one put at a band edge, it was off by 19% of the gap on average, and a guess of mid-gap by 28%. That leaves out 82 more, which it hadn't settled or hadn't been run for. Of the 17 in hosts other than Ge it missed 3, and was off by 14%, against that guess's 25%."}, "notes": ["VASP then relaxed the perfect cell and five of the defect's structures in DD-RSH-CAM, on the same lattice. The perfect cell's atoms hardly moved. The valence-band top is the perfect cell's highest level, moved by r²SCAN's step from its k-point to the true top, and the gap of 2.5 eV is DD-RSH-CAM's by our DFT code. DD-RSH-CAM's share of exact exchange falls from 100% at short range to 15% at long range, which is the inverse of the crystal's electronic permittivity, and is half way between at 0.3 Å.", "The remaining notes are on the crystal's structure and ground state.", "The gap in r²SCAN is typically 20 to 30% too narrow, by our tests."], "caution": "Some of these results are doubtful; see the notes after them.", "values": {"host_band_gap_eV": 2.46, "stable_charges": [3, 2, 1, 0], "further_charges_may_be_stable": true, "transition_levels": [{"charges": "+3/+2", "above_valence_band_eV": 1.21, "below_conduction_band_eV": 1.24}, {"charges": "+2/+1", "above_valence_band_eV": 1.78, "below_conduction_band_eV": 0.67}, {"charges": "+1/0", "above_valence_band_eV": 1.98, "below_conduction_band_eV": 0.48}]}, "measured": ["Measured on SiC (6H, P63mc): defect level above the valence band 0.78 eV (for Er, donor, DLTS).", "Measured on SiC (4H, P63mc): defect level above the valence band 0.75 eV (for Er, donor, DLTS)."], "structure": {"cell": {"a": 4.356}, "sites": [["Si", "4a", 0, 0, 0], ["C", "4c", 0.25, 0.25, 0.25]], "relaxed_in": "r²SCAN", "starting_structure": "a measured one from the Crystallography Open Database"}, "ground_state": {"method": "r²SCAN", "program": "our DFT code", "energy_above_hull_meV_per_atom": 0, "magnetic_order": "none"}, "notes_on_the_results": {"notes": ["Charges from +3 to −1 were calculated, in a supercell of 72 atoms whose images lie 9.7 Å apart. There, at one mean-value k-point, away from Γ, VASP relaxed 17 defect structures with PBEsol, and then, with r²SCAN, the best at each charge that the defect held. A relaxation stops, often at its first step in the second functional, once it is predicted to gain under 4 meV more in the first or 8 meV in the second, and that gain is counted. One that runs out of steps may have up to 50 meV left. The size correction (after Kumagai and Oba) uses a static permittivity of 9.8.", "With r²SCAN, VASP also relaxed the states that are stable or nearly so in a larger supercell, of 144 atoms whose images lie 12.7 Å apart, and corrected them likewise. That changed their energies by +0.49 eV at +3, +0.51 eV at +2, +0.47 eV at +1 and +0.12 eV at 0. DD-RSH-CAM wasn't run in that cell, and its energies at those charges are given the same changes. A still larger cell might move a level by up to as much again, either way.", "As the Fermi level rises through the gap, the defect's charge goes from +3 to +2, then +1, then 0. (+3/+2) lies 1.21 eV above the valence-band top and 1.24 eV below the conduction-band bottom. (+2/+1) lies 1.78 eV above the valence-band top and 0.67 eV below the conduction-band bottom. (+1/0) lies 1.98 eV above the valence-band top and 0.48 eV below the conduction-band bottom. No negative state was found to be stable in the gap (though the crossing (0/−1) lies only 0.32 eV inside the conduction band).", "Counting from the valence-band top, the study from r²SCAN's energies, in HSE06's gap of 2.2 eV, has (+3/+2) at 1.09 eV; (+2/+1) at 1.78 eV; (+1/0) at 1.90 eV. That puts (+3/+2) 1.14 eV, (+2/+1) 0.45 eV and (+1/0) 0.33 eV below HSE06's conduction-band bottom.", "At a charge of 0, with one unpaired electron and 62% of the atoms' spin on two Si and one Er, it has 5 C at 2.42 to 2.87 Å and 5 Si at 2.47 to 2.77 Å, where C had 4 Si at 1.89 Å, and lies 0.9 Å off the site, and 2 Si atoms have moved 0.9 Å away from the defect's site. At a charge of +1, it has 5 C at 2.43 to 2.87 Å and 5 Si at 2.48 to 2.78 Å, where C had 4 Si at 1.89 Å, and lies 0.9 Å off the site, and 2 Si atoms have moved 0.9 to 1.0 Å away from the defect's site. At a charge of +2, with one unpaired electron and 46% of the atoms' spin on one Er, it has 6 Si at 2.43 to 2.84 Å and 4 C at 2.47 to 2.54 Å, where C had 4 Si at 1.89 Å, and lies 1.0 Å off the site, and 2 Si atoms have moved 1.0 Å away from the defect's site. At a charge of +3, it has 6 Si at 2.45 to 2.80 Å and 4 C at 2.49 Å, where C had 4 Si at 1.89 Å, and lies 1.0 Å off the site, and 2 Si atoms have moved 1.0 Å away from the defect's site.", "At a charge of −1 it can rearrange, but the best such structure that was found misses being stable by 0.32 eV where it comes nearest: it has 3 C at 2.35 to 2.43 Å and 7 Si at 2.40 to 2.86 Å, where C had 4 Si at 1.89 Å, and lies 1.0 Å off the site, and one Si atom has moved 0.8 Å away from the defect's site.", "The defect's own relaxation in DD-RSH-CAM gained 0.03 eV at +3, 0.02 eV at +2, 0.02 eV at +1, 0.01 eV at 0 and 0.06 eV at −1.", "The 4f electrons of Er are held in the core, so any band edge, level or trapping that they would bring is left out. Not every starting structure settled in the search for a distortion that traps an electron at a charge of +1, so a lower state at a charge of 0 may have been missed.", "No charge more positive than +3 was calculated, though it may reach one, so a level may be missing. Only the nearest neighbours are listed, so longer bonds may be left out.", "In r²SCAN another spin lay about as low at a charge of +1. The hybrid wasn't run with that spin, so such a charge may be more stable than it seems here.", "The charge +1 is stable by only 0.10 eV, which is within this method's error, so it may not be stable at all.", "The functionals r²SCAN and DD-RSH-CAM agree that this defect can turn positive (a donor level), and that it is stable at a charge of +3, +2, +1 and 0. A level counts here however deep it is, and needn't dope the crystal. Further charges may be stable in each. The defect has no settled list of charges in HSE06. Of the levels that can be compared, (+2/+1) differs most: r²SCAN and DD-RSH-CAM put it 80% and 72% of the way up their gaps, and differ by 8% of the gap. Levels that aren't settled in HSE06 are left out of this comparison, and the functionals may differ more on those. These results aren't independent: each hybrid starts from r²SCAN's structures and spins and tries no other charge, and r²SCAN takes HSE06's band edges.", "Across a series of dopants on C's site in this crystal, r²SCAN, HSE06 and DD-RSH-CAM only partly agree on the trend of the levels that all three give as values. Among 7 dopants, 14 pairs of those levels have the same charges and lie at least 5% of the gap apart in some functional, and all three put 10 of these pairs in the same order. That leaves out any level that one of them doesn't settle, on which they may agree less. On whether a dopant can turn positive, negative, both or neither anywhere in the gap, they agree for 7 of the 7 whose stable charges all three give."]}, "run_times": {"this_property": ["Our DFT code, r²SCAN DFPT permittivity and Born charges with their ground state (2 atoms, 432 k-points, further k-points of its own for the field's response): 5 s on 4 vCPUs (Intel Xeon Platinum 8488C).", "Our DFT code, RPA@r²SCAN dielectric matrix at one q-point with its ground state (2 atoms, 16 k-points, 186 empty bands, 150 eV screening cutoff): 2 s on 4 vCPUs (Intel Xeon).", "Our DFT code, DD-RSH-CAM single point (2 atoms, 432 k-points): 3 s on 16 vCPUs (AMD EPYC).", "Our DFT code, DD-RSH-CAM's screened stand-in single point with band energies (2 atoms, 432 k-points, bands at 1 k-point): 5 s on 16 vCPUs (AMD EPYC).", "Our DFT code, r²SCAN single point (2 atoms, 432 k-points): 3 s on 4 vCPUs (AMD EPYC).", "Our DFT code, HSE06 single point with band energies (2 atoms, 432 k-points, bands at 1 k-point): 4 s on 16 vCPUs (AMD EPYC).", "Our DFT code, r²SCAN single point with band energies (2 atoms, 10×10×10 k-mesh, bands at 4 k-points): 3 s on 4 vCPUs (AMD EPYC).", "Our DFT code, r²SCAN DFPT Γ-point phonons, permittivity and Born charges with their ground state (2 atoms, 432 k-points, further k-points of its own for the field's response): 5 s on 4 vCPUs (AMD EPYC).", "pydefect, finite-size charge corrections, 27 runs: 1 to 3 s each on 4 vCPUs (AMD EPYC), summing to 63 s.", "Its runs, timed or not, include those on the perfect crystal, and the semilocal search for the defect's structures."]}}